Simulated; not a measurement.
{"formula": "TaP2O7", "space_group": "Pa-3", "property": "relaxed structure and formation energy", "method": {"name": "r²SCAN", "program": "dft", "known_error": "On oxides and halides in our tests, it missed measured formation enthalpies by 0.07 eV per atom and volumes by 1% on average. Its competing phases and elements may have used any of our builds. Put on one zero, their energies agreed within 0.13 meV per atom in nine of ten, but about one magnetic run in fifty ended in another state."}, "notes": ["A learned potential took the relaxation's first steps, and DFT finished it. No distortion of lower symmetry was looked for, except any that an order of spins or orbitals brings, so the crystal may be unstable against one.", "The values with spin–orbit coupling rest on a further run, with no atom moved and the spins started along c. All the others leave it out.", "The hull is built from a list of measured and predicted phases of these elements, in the same method. Most of those were relaxed by a learned potential and then loosely by DFT, which in a few left the potential's cell as it was.", "In our tests the cohesive energies of 22 transition metals missed by 0.4 eV per atom on average, and a compound carries its elements' errors in proportion.", "A label such as O1 counts that element's sites, in the structure's order.", "The formation energy is relative to bcc Ta, black P (measured enthalpies usually start from red P or else from white P, which lies higher) and O₂ molecules.", "The relaxed crystal is itself among the listed phases, one from the Materials Project.", "The magnetic orders were compared without spin–orbit coupling, which is strong on Ta, and can change which is lowest.", "r²SCAN can choose the wrong magnetic order, or give one to a crystal that really has none."], "caution": "Some of these results are doubtful; see the notes after them.", "values": {"formation_energy_eV_per_atom": -2.474, "energy_above_hull_meV_per_atom": 87, "cohesive_energy_eV_per_atom": 5.94, "band_gap_eV": 0.39, "gap_is_direct": false, "least_direct_gap_eV": 0.43, "density_g_per_cm3": 4.04, "volume_Å3_per_atom": 14.58, "magnetic_order": "ferromagnetic", "kind_of_order_is_decided_in_this_method": true, "net_moment_μB_per_formula_unit": 1.0, "formation_energy_with_spin_orbit_eV_per_atom": -2.474, "band_gap_with_spin_orbit_eV": 0.34, "dimensions_of_bonding": 3, "is_polar": false, "nearest_neighbours_Å": {"P–O": 1.51, "Ta–O": 2.02}, "neighbours": {"Ta": "6 O at 2.02 Å [TaO₆ octahedron]", "P": "4 O (3 at 1.51 and 1 at 1.58 Å)", "O1": "2 P at 1.58 Å (180° apart)", "O2": "1 P at 1.51 Å and 1 Ta at 2.02 Å (P–O–Ta 168°)"}, "lowest_mixture_of_other_formulas": [{"formula": "TaO(PO4)", "space_group": "Pnma", "share_of_atoms": 0.7, "formation_energy_eV_per_atom": -2.812, "structure_is_from": "the Materials Project"}, {"formula": "P2O5", "space_group": "Pnma", "share_of_atoms": 0.28, "formation_energy_eV_per_atom": -2.118, "structure_is_from": "the Materials Project"}, {"formula": "P", "share_of_atoms": 0.02}], "energy_above_that_mixture_meV_per_atom": 87}, "structure": {"cell": {"a": 8.355}, "sites": [["Ta", "4a", 0, 0, 0], ["P", "8c", 0.3911, 0.3911, 0.3911], ["O", "4b", 0.5, 0.5, 0.5], ["O", "24d", 0.0568, 0.7203, 0.4174]], "relaxed_in": "r²SCAN", "before_relaxation": {"source": "a calculated one from the Materials Project", "space_group": "Pa-3", "cell": {"a": 8.389}, "sites": [["Ta", "4a", 0, 0, 0], ["P", "8c", 0.3901, 0.3901, 0.3901], ["O", "4b", 0.5, 0.5, 0.5], ["O", "24d", 0.0567, 0.7188, 0.4138]]}}, "notes_on_the_results": {"notes": ["Through its 6 O, Ta shares corners with 6 P. Through its 4 O, P shares corners with 3 Ta and 1 P (P–O–P 180°).", "Another structure of this formula, one built by analogy with a form of VP₂O₇, in space group P2_1, lies 15 meV per atom below the crystal. That structure has a formation energy of −2.489 eV per atom and 14.0 Å³ per atom, and is listed with 20 atoms in its primitive cell. On its own mesh of k-points, that structure's gap is 0.6 eV in r²SCAN (a full calculation may find another magnetic order, and a gap that differs by about 1 eV).", "A distortion to a lower symmetry strains the crystal by up to 1.3% and shifts atoms by up to 0.03 Å, which is averaged out in the structure that is given. Before that averaging, Ta has 6 O (2 at 1.97 and 4 at 2.05 Å).", "The band gap is indirect, from a point near k = (0.43, 0.03, 0.32) to Γ. Both edges of the gap belong to the majority spin. The least direct gap within one spin lies at a point near k = (0.46, 0, 0). Here k is in the reciprocal axes of the conventional cell.", "Without a U, the gap in r²SCAN of a compound with moments on an open d shell can be several times too narrow."]}, "run_times": {"relaxation_and_ground_state": ["The learned potential PET-MAD, first guess at the structure, which DFT may not use (40 atoms): 15 s on 4 vCPUs (Intel Xeon).", "r²SCAN single point, 22 runs (spin-polarised): from 8 s (40 atoms, 3×3×3 k-mesh, light settings) to 2.3 min (40 atoms, 128 k-points) on 16 vCPUs, summing to 14 min.", "r²SCAN single point (40 atoms, 32 k-points, light settings): 8 s on 4 vCPUs (AMD EPYC).", "r²SCAN relaxation, 4 runs (spin-polarised): from 23 s (40 atoms, 5×5×5 k-mesh, 5 steps) to 2.3 min (80 atoms, 18 k-points, 9 steps) on 16 vCPUs (AMD EPYC), summing to 5.2 min.", "r²SCAN single point (40 atoms, 3×3×3 k-mesh, spin-polarised, light settings): 2.4 min on 16 vCPUs (AMD EPYC).", "r²SCAN single point with band energies, 4 runs (40 atoms, spin-polarised): from 23 s (3×3×3 k-mesh, bands at 19 k-points) to 83 s (96 k-points, bands at 39 k-points) on 16 vCPUs (AMD EPYC), summing to 3.7 min.", "r²SCAN+SOC single point with band energies (40 atoms, 3×3×3 k-mesh, bands at 19 k-points): 67 s on 16 vCPUs (AMD EPYC).", "Together these used 7.1 vCPU-hours."]}}